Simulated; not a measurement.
{"formula": "Y2InSbO7", "space_group": "Imma", "property": "electric field gradients and quadrupole couplings", "method": {"name": "r²SCAN", "program": "dft", "known_error": "In our tests on 74 crystals, 83 quadrupole couplings of various elements lay typically 10% from the measured ones, and within 25% four times in five, though small ones can be far off."}, "notes": ["The gradients are for atoms at rest. Vzz is the tensor's principal value of largest size. A coupling is the size of eQVzz/h, for the isotope's tabulated quadrupole moment Q (Stone, IAEA, INDC(NDS)-0833, 2021). A site's number counts its element's sites in the structure's order.", "Spin–orbit coupling is left out, which can move the gradients at and beside In and Sb. In our tests it moved some heavy elements' by next to nothing, and Bi's in Bi₂Se₃ by over half.", "The remaining notes are on the crystal's structure and ground state.", "The gap in r²SCAN is typically 20 to 30% too narrow, by our tests."], "caution": "Some of these results are doubtful; see the notes after them.", "structure": {"cell": {"a": 7.28, "b": 7.468, "c": 10.408}, "sites": [["Y", "4a", 0, 0, 0], ["Y", "4c", 0.25, 0.25, 0.25], ["In", "4d", 0.25, 0.25, 0.75], ["Sb", "4b", 0, 0, 0.5], ["O", "4e", 0, 0.25, 0.1298], ["O", "4e", 0, 0.25, 0.4342], ["O", "4e", 0, 0.25, 0.8564], ["O", "16j", 0.2011, 0.0229, 0.6252]], "relaxed_in": "r²SCAN", "starting_structure": "a guess, made by putting other elements into another crystal's structure, and relaxing or resizing it with learned potentials"}, "values": {"sites": {"Y1": {"Vzz_1e21_V_per_m2": -7.56, "asymmetry": 1.0}, "Y2": {"Vzz_1e21_V_per_m2": -13.4, "asymmetry": 0.68}, "In": {"Vzz_1e21_V_per_m2": 12.0, "asymmetry": 0.59, "isotope": "115In", "quadrupole_coupling_size_MHz": 224, "highest_NQR_line_MHz": 36.2}, "Sb": {"Vzz_1e21_V_per_m2": 11.5, "asymmetry": 0.39, "Vzz_axis": "at 79° to its shortest bond (to O)", "isotope": "121Sb", "quadrupole_coupling_size_MHz": 151, "highest_NQR_line_MHz": 44.1}, "O1": {"Vzz_1e21_V_per_m2": 0.95, "asymmetry": 0.98, "isotope": "17O", "quadrupole_coupling_size_MHz": 0.587, "highest_NQR_line_MHz": 0.156}, "O2": {"Vzz_1e21_V_per_m2": -7.67, "asymmetry": 0.85, "isotope": "17O", "quadrupole_coupling_size_MHz": 4.75, "highest_NQR_line_MHz": 1.29}, "O3": {"Vzz_1e21_V_per_m2": -3.61, "asymmetry": 0.13, "isotope": "17O", "quadrupole_coupling_size_MHz": 2.24, "highest_NQR_line_MHz": 0.669}, "O4": {"Vzz_1e21_V_per_m2": 6.59, "asymmetry": 0.69, "isotope": "17O", "quadrupole_coupling_size_MHz": 4.08, "highest_NQR_line_MHz": 1.14}}}, "ground_state": {"method": "r²SCAN", "program": "dft", "energy_above_hull_meV_per_atom": 0, "magnetic_order": "none"}, "notes_on_the_results": {"notes": ["By Löwdin's projections, Sb's p orbital along the axis of Vzz holds 0.58 electrons, and the two across it 0.59 each on average. These counts move charge from anions to cations, so they compare only between sites with like neighbours, and to about 0.03 electron. In our tests an imbalance of under 0.2 electron followed the gradient poorly.", "Where the asymmetry is near 1, Vzz's sign and axis say little."]}, "run_times": {"this_property": ["r²SCAN single point with electric field gradients (22 atoms, 5×5×5 k-mesh): 17 s on 4 vCPUs (AMD EPYC).", "r²SCAN single point (22 atoms, 5×5×5 k-mesh): 26 s on 4 vCPUs (AMD EPYC).", "Together these used 2.9 vCPU-minutes."]}}